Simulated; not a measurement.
{"formula": "LaNi5In", "space_group": "P6_3/mmc", "property": "orbital make-up of the electronic states", "method": {"name": "r²SCAN, with Löwdin's projections of the states", "program": "our DFT code", "known_error": "In our tests on 61 crystals, our DFT code and VASP agreed within 0.05 eV on a centre and 1 point on a share nine times in ten, but another choice of orbitals often changes a share by 10 to 60% of itself, and typically moves a centre by 0.1 eV, or by 0.3 for an early metal's d and 0.7 for a metal's p."}, "notes": ["Our DFT code projects the states on free atoms' orbitals, made orthogonal by Löwdin's method, and our own script averages over energy, so counts and shares are approximate.", "A shell's centre is the mean energy of the middle 80% of its filled states, over all its element's atoms, and its marks are the means around their 10% and 90% points. Its count includes its share of the bonds, so a formally empty shell has one too.", "Energies are from the Fermi level, and states are counted down to −12 eV, or −17 for La 5d, In 5s and In 5p. A shell may have gaps between its marks, so its centre is a mean and needn't be a level. Weight in a distant band can pull a mark far out, and the centre too.", "Densities of states are of both spins, and are converged to about 5%, except beside narrow peaks and in dips. Those at the Fermi level are averaged over about 0.1 eV, so beside a steep edge they take in its tail.", "The rest of the states lies in shells that aren't named, such as most elements' outer s, or in no orbital, as between the atoms. Most metals' empty p shells aren't projected on, so their neighbours' counts and shares take in part of that weight.", "The d shell of La is wide enough to take in part of the neighbours' states, so its weight in the filled states and at the Fermi level can be too high.", "The f shell of La is empty in the free atom, so its count is mixed in from other states, and its weight in the filled states and at the Fermi level depends much on the projection.", "These states are calculated without spin–orbit coupling, which would split In 5p.", "The remaining notes are on the crystal's structure and ground state.", "r²SCAN can give a metal moments that are too large, or that the real one lacks, and can choose the wrong order."], "caution": "The crystal's structure or ground state is in some doubt; see the notes after the results.", "values": {"filled_shells": {"La 5d": {"electrons_per_atom": 2.6, "centre_eV": -2.86, "lower_mark_eV": -5.7, "upper_mark_eV": -0.8}, "La 4f": {"electrons_per_atom": 0.2, "centre_eV": -1.75, "lower_mark_eV": -3.5, "upper_mark_eV": -0.4}, "Ni 3d": {"electrons_per_atom": 8.8, "centre_eV": -1.82, "lower_mark_eV": -3.3, "upper_mark_eV": -0.6}, "In 5s": {"electrons_per_atom": 1.2, "centre_eV": -6.27, "lower_mark_eV": -7.9, "upper_mark_eV": -2.4}, "In 5p": {"electrons_per_atom": 2.3, "centre_eV": -3.24, "lower_mark_eV": -7.4, "upper_mark_eV": -1.1}}, "states_at_the_fermi_level_per_eV_per_atom": 0.8, "mean_states_per_eV_per_atom_in_ranges_from_the_fermi_level": {"−1.5 to 0 eV": 1.96, "−0.3 to 0 eV": 0.88, "0 to 0.3 eV": 0.72, "0 to 1.5 eV": 0.58}, "shares_at_the_fermi_level_percent": {"Ni 3d": 74, "La 5d": 7, "In 5p": 6, "In 5s": 1, "La 4f": 1, "the rest": 11}, "states_at_the_fermi_level_per_eV_per_atom_of_its_element": {"La 5d": 0.37, "La 4f": 0.07, "Ni 3d": 0.84, "In 5s": 0.078, "In 5p": 0.32}}, "structure": {"cell": {"a": 4.916, "c": 19.832}, "sites": [["La", "2a", 0, 0, 0], ["La", "2c", "1/3", "2/3", 0.25], ["Ni", "2b", 0, 0, 0.25], ["Ni", "2d", "1/3", "2/3", 0.75], ["Ni", "4f", "1/3", "2/3", 0.5492], ["Ni", "12k", 0.166, 0.332, 0.6485], ["In", "4f", "1/3", "2/3", 0.0852]], "relaxed_in": "r²SCAN", "starting_structure": "a calculated one from the Materials Project"}, "ground_state": {"method": "r²SCAN", "program": "our DFT code", "energy_above_hull_meV_per_atom": 0, "magnetic_order": "ferromagnetic", "kind_of_order_is_decided_in_this_method": false}, "notes_on_the_results": {"notes": ["Within 1.5 eV of the Fermi level the density of states, per eV and atom and averaged over about 0.1 eV, is highest (2.81) at −1.25 eV. Within 1.5 eV of the Fermi level it is lowest (0.48) at +1.20 eV.", "The remaining notes are on the crystal's structure and ground state.", "The magnetic order is undecided, since the lowest states are too close to rank with confidence."]}, "run_times": {"this_property": ["Our DFT code, r²SCAN single point with density of states (28 atoms, 192 k-points, 1,024-point k-mesh for the density of states, spin-polarised): 13 min on 16 vCPUs (Intel Xeon)."]}}